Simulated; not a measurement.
{"formula": "UO2(SeO3)", "space_group": "P2_1/m", "property": "spin–orbit splittings at the band edges", "method": {"name": "r²SCAN with spin–orbit coupling", "program": "dft", "known_error": "In our tests on 11 semiconductors with no atom heavier than tellurium, r²SCAN's split-off energies were typically 5% under the measured ones (in Carrier and Wei, arXiv:cond-mat/0403409), while its gaps are usually too narrow, and its spin splittings have had only one test against measurement (Sakano et al., arXiv:1205.3005)."}, "notes": ["The bands, and so the gap, were made self-consistent with spin–orbit coupling, with no atom moved.", "The crystal has an inversion, which with time reversal keeps every level twofold, so no band's spins are split.", "The remaining notes are on the crystal's structure and ground state.", "Where empty 5f levels set the gap, that in r²SCAN+rVV10 can be far narrower than a hybrid functional's, and we haven't tested it against measurement.", "With spin–orbit coupling a gap in r²SCAN+rVV10 is usually too narrow, so it needn't be nearer the real one than the gap without."], "caution": "Some of these results are doubtful; see the notes after them.", "structure": {"cell": {"a": 4.231, "b": 9.284, "c": 5.282, "beta": 93.17}, "sites": [["U", "2a", 0, 0, 0], ["Se", "2e", 0.3944, 0.25, 0.6739], ["O", "2e", 0.0191, 0.25, 0.782], ["O", "4f", 0.0159, 0.0961, 0.29], ["O", "4f", 0.4991, 0.6041, 0.1406]], "relaxed_in": "r²SCAN+rVV10", "starting_structure": "a measured one from the Crystallography Open Database"}, "values": {"r²SCAN_gap_without_the_coupling_eV": 2.4, "r²SCAN_gap_with_the_coupling_eV": 2.04, "valence_top_at": "Γ", "conduction_bottom_at": "Γ", "valence_spin_splitting_meV": 0, "valence_spin_splitting_coefficient_α_eV_Å": 0, "conduction_spin_splitting_meV": 0, "conduction_spin_splitting_coefficient_α_eV_Å": 0}, "ground_state": {"method": "r²SCAN+rVV10", "program": "dft", "energy_above_hull_meV_per_atom": 0, "magnetic_order": "none"}, "notes_on_the_results": {"notes": ["Without the coupling, the valence edge at Γ has three levels within 385 meV. With it, the second pair of levels there lies 305 meV lower than the first, and the third 536 meV lower. The closest fit to one threefold level has a split-off energy of 287 meV. That doesn't count as a value, since levels so far apart may be unrelated, and fit by chance.", "Without the coupling, the conduction edge isn't a threefold level that lies clear of the other bands, so it gets no split-off energy."]}, "run_times": {"this_property": ["r²SCAN single point, 2 runs (14 atoms): 16 s (48 k-points) and 52 s (180 k-points) on 4 vCPUs (AMD EPYC).", "r²SCAN single point with band energies (14 atoms, 48 k-points, bands at 109 k-points): 11 s on 16 vCPUs (AMD EPYC).", "r²SCAN single point with band energies (14 atoms, 48 k-points, bands at 30 k-points): 17 s on 4 vCPUs (AMD EPYC).", "r²SCAN+SOC single point with band energies (14 atoms, 48 k-points, with a search for the band edges over many further k-points): 2.9 min on 16 vCPUs (AMD EPYC).", "Together these used 54 vCPU-minutes."]}}